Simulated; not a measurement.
{"formula": "Sc5Mg4Co2", "space_group": "Pbam", "property": "orbital make-up of the electronic states", "method": {"name": "r²SCAN, with Löwdin's projections of the states", "program": "our DFT code", "known_error": "In our tests on 61 crystals, our DFT code and VASP agreed within 0.05 eV on a centre and 1 point on a share nine times in ten, but another choice of orbitals often changes a share by 10 to 60% of itself, and typically moves a centre by 0.1 eV, or by 0.3 for an early metal's d and 0.7 for a metal's p."}, "notes": ["Our DFT code projects the states on free atoms' orbitals, made orthogonal by Löwdin's method, and our own script averages over energy, so counts and shares are approximate.", "A shell's centre is the mean energy of the middle 80% of its filled states, over all its element's atoms, and its marks are the means around their 10% and 90% points. Its count includes its share of the bonds, so a formally empty shell has one too.", "Energies are from the Fermi level, and states are counted down to −12 eV, or −17 for Sc 3d. A shell may have gaps between its marks, so its centre is a mean and needn't be a level. Weight in a distant band can pull a mark far out, and the centre too.", "Densities of states are of both spins, and are converged to about 5%, except beside narrow peaks and in dips. Those at the Fermi level are averaged over about 0.1 eV, so beside a steep edge they take in its tail.", "The rest of the states lies in shells that aren't named, such as most elements' outer s, or in no orbital, as between the atoms. Most metals' empty p shells aren't projected on, so their neighbours' counts and shares take in part of that weight.", "The d shell of Sc is wide enough to take in part of the neighbours' states, so its weight in the filled states and at the Fermi level can be too high.", "The remaining notes are on the crystal's structure and ground state.", "r²SCAN puts the magnetic metals Cr, Fe and Co too low in energy beside many of their compounds, so one that has been made can seem unstable, most of all where that element is among its competing phases.", "r²SCAN can give a metal moments that are too large, or that the real one lacks, and can choose the wrong order."], "structure": {"cell": {"a": 7.676, "b": 17.889, "c": 3.287}, "sites": [["Sc", "2a", 0, 0, 0], ["Sc", "4g", 0.1485, 0.4007, 0], ["Sc", "4g", 0.2034, 0.719, 0], ["Mg", "4h", 0.0292, 0.848, 0.5], ["Mg", "4h", 0.1794, 0.5615, 0.5], ["Co", "4h", 0.0744, 0.297, 0.5]], "relaxed_in": "r²SCAN", "starting_structure": "a calculated one from the Alexandria database"}, "values": {"filled_shells": {"Sc 3d": {"electrons_per_atom": 2.0, "centre_eV": -1.23, "lower_mark_eV": -2.9, "upper_mark_eV": -0.2}, "Co 3d": {"electrons_per_atom": 8.0, "centre_eV": -1.75, "lower_mark_eV": -2.7, "upper_mark_eV": -0.8}}, "states_at_the_fermi_level_per_eV_per_atom": 0.76, "mean_states_per_eV_per_atom_in_ranges_from_the_fermi_level": {"−1.5 to 0 eV": 0.98, "−0.3 to 0 eV": 0.94, "0 to 0.3 eV": 0.73, "0 to 1.5 eV": 0.74}, "shares_at_the_fermi_level_percent": {"Sc 3d": 62, "Co 3d": 11, "the rest": 27}, "states_at_the_fermi_level_per_eV_per_atom_of_its_element": {"Sc 3d": 1.03, "Co 3d": 0.45}}, "ground_state": {"method": "r²SCAN", "program": "our DFT code", "energy_above_hull_meV_per_atom": 83, "magnetic_order": "antiferromagnetic"}, "notes_on_the_results": {"notes": ["Within 1.5 eV of the Fermi level the density of states, per eV and atom and averaged over about 0.1 eV, is highest (1.22) at the lower end of that range. Within 1.5 eV of the Fermi level it is lowest (0.46) at +1.15 eV."]}, "run_times": {"this_property": ["Our DFT code, r²SCAN single point with density of states (22 atoms, 165 k-points, 720-point k-mesh for the density of states, spin-polarised): 8.5 min on 16 vCPUs (Intel Xeon)."]}}